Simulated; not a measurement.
{"formula": "Ca2SiO4", "space_group": "Pnma", "property": "point defect", "of": {"defect": "P on Si's site"}, "method": {"name": "HSE06 supercell at one k-point, with the atoms relaxed from where r²SCAN left them after a search in PBEsol, and corrected for its size, with r²SCAN's changes of energy in a larger supercell of 280 atoms", "program": "VASP 6.6.1, with our DFT code for the band gap and the permittivities, and pydefect 0.10.1 for the correction", "known_error": "Twenty donors' levels were 0.13 eV from measured ones on average, but the eight deeper than 0.1 eV were 0.3 off and the worst 1.2; those tests had no larger supercell and no relaxation in the hybrid."}, "notes": ["Charges from +1 to −1 were calculated, in a supercell of 112 atoms whose images lie 12.2 Å apart. There, at one mean-value k-point, away from Γ, VASP relaxed 15 defect structures with PBEsol, and then, with r²SCAN, the best at each charge that the defect held. A relaxation stops, often at its first step in the second functional, once it is predicted to gain under 4 meV more in the first or 8 meV in the second, and that gain is counted. One that runs out of steps may have up to 50 meV left. The size correction (after Kumagai and Oba) uses a static permittivity of 7.2 to 8.1 by axis.", "Only the nearest neighbours are listed, so longer bonds may be left out.", "The remaining notes are on the crystal's structure and ground state.", "The gap in r²SCAN is typically 20 to 30% too narrow, by our tests."], "caution": "Some of these results are doubtful; see the notes after them.", "values": {"host_band_gap_eV": 5.95, "stable_charges": null, "transition_levels": [{"charges": "+1/-1", "above_valence_band_eV": null, "below_conduction_band_eV": null}]}, "structure": {"cell": {"a": 11.206, "b": 6.748, "c": 5.075}, "sites": [["Ca", "4a", 0, 0, 0], ["Ca", "4c", 0.2193, 0.25, 0.4903], ["Si", "4c", 0.4036, 0.25, 0.9272], ["O", "4c", 0.0391, 0.25, 0.7028], ["O", "4c", 0.4073, 0.25, 0.2475], ["O", "8d", 0.1623, 0.5555, 0.297]], "relaxed_in": "r²SCAN", "starting_structure": "a measured one from the Crystallography Open Database"}, "ground_state": {"method": "r²SCAN", "program": "our DFT code", "energy_above_hull_meV_per_atom": 0, "magnetic_order": "none"}, "notes_on_the_results": {"notes": ["VASP then relaxed the perfect cell and three of the defect's structures in HSE06, on the same lattice. The perfect cell's atoms moved by up to 0.01 Å, which gained 0.02 eV, and the defect's structures were given the same moves beforehand. The valence-band top is the perfect cell's highest level, moved by r²SCAN's step from its k-point to the true top. The gap of 5.95 eV is HSE06's by our DFT code on r²SCAN's structure, plus the 0.02 eV by which relaxing widened it at the cell's k-point.", "With r²SCAN, VASP also relaxed the states that are stable or nearly so in a larger supercell, of 280 atoms whose images lie 16.6 Å apart, and corrected them likewise. That changed their energies by −0.02 eV at +1, 0.00 eV at 0 and +0.05 eV at −1. HSE06 wasn't run in that cell, and its energies at those charges are given the same changes.", "As the Fermi level rises through the gap, the defect's charge seems to go from +1 to −1. (+1/−1) isn't settled: at a charge of 0, the study in r²SCAN, with self-interaction taken out, traps its electron, and the hybrid binds it less than that study does, and by under 0.6 eV if at all, starting from a structure from that study. Whatever that state's energy, the charges +1 and −1 cross 5.17 eV above the valence-band top and 0.78 eV below the conduction-band bottom, so the donor level is at least that deep. The charge of −1 may not be stable at all, since the state at a charge of 0 may lie lower.", "Counting from the valence-band top, the study from r²SCAN's energies, in HSE06's gap of 5.93 eV on r²SCAN's structure, has (+1/−1) at 5.03 eV.", "At a charge of +1, it has 4 O at 1.54 Å, where Si had 4 O at 1.62 to 1.65 Å. At a charge of −1, it has 3 O at 1.60 Å, where Si had 4 O at 1.62 to 1.65 Å (of which 1 O is now 3.28 Å away), and one O atom has moved 1.8 Å away from the defect's site.", "The defect's own relaxation in HSE06 gained 0.02 eV at +1 and 0.04 eV at −1.", "These further numbers aren't settled. A state at a charge of 0 isn't counted, since a carrier is bound less than in r²SCAN with its self-interaction taken out. If it is counted, then by HSE06's own states, at +1, 0 and −1, the metastable (+1/0) lies 0.31 eV below the conduction-band bottom.", "HSE06 often makes so wide a gap too narrow, by a few tenths of an eV or, in the widest, by over 2 eV, so levels may lie further from one edge or both than is given, and one just inside the true gap may be missed."]}, "run_times": {"this_property": ["Our DFT code, r²SCAN single point (28 atoms, 24 k-points): 14 s on 4 vCPUs (AMD EPYC).", "Our DFT code, HSE06 single point with band energies (28 atoms, 18 k-points, bands at 8 k-points): 2.5 min on 16 vCPUs (AMD EPYC).", "Our DFT code, r²SCAN single point with band energies (28 atoms, 64 k-points, bands at 4 k-points): 24 s on 4 vCPUs (AMD EPYC).", "Our DFT code, r²SCAN DFPT Γ-point phonons, permittivity and Born charges with their ground state (28 atoms, 24 k-points, further k-points of its own for the field's response): 63 s on 16 vCPUs (AMD EPYC).", "pydefect, finite-size charge corrections, 25 runs: 2 to 5 s each on 4 vCPUs, summing to 63 s.", "Its runs, timed or not, include those on the perfect crystal, and the semilocal search for the defect's structures."]}}